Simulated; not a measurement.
{"title": "On fluorinated anatase TiO₂(101), with 10.3 F per nm², one Ti atom takes 4 H in exchange for the surface's halide", "sort": "ligand exchange", "process": "A model of a step in thermal atomic layer etching. Materials and reagents are varied systematically, so this pair needn't be a known or workable etch.", "surface": "fluorinated anatase TiO₂(101), with 10.3 F per nm². The reacting atom is one of the top Ti atoms, chosen for its bonds to F. It starts with 4 O and 2 F as neighbours, of which 1 F is terminal.", "notation": "Each energy is that of its equation's right side less the left, so it's negative where energy is released. What isn't in square brackets is a gas.", "series": [{"series": "On fluorides and fluorinated surfaces, a metal atom takes 4 H in exchange for the surface's halide", "what_changes": "the surface", "here": "fluorinated anatase TiO₂(101), with 10.3 F per nm²"}, {"series": "On fluorinated anatase TiO₂(101), with 10.3 F per nm², one Ti atom takes 4 of an anionic ligand in exchange for the surface's halide", "what_changes": "the ligand", "here": "H"}, {"series": "On fluorinated anatase TiO₂(101), with 10.3 F per nm², one Ti atom takes one H after another", "what_changes": "their number", "here": 4}, {"series": "On fluorides and fluorinated surfaces, a metal atom takes as many H as its valence", "what_changes": "the surface", "here": "fluorinated anatase TiO₂(101), with 10.3 F per nm²"}], "method": {"slab": "The slab was cut from the bulk crystal, with 4 corrugated layers, of which the lowest is held. Some of the top layer's O were each exchanged for two F, at places that were sought with the learned potential PET-MAD and ranked in r²SCAN+rVV10. Its back has the same ending, which is held too. For this record DFT relaxed all but the 42 held atoms of the slab's 156 (Ti₄₈O₈₄F₂₄), in a periodic cell of 11.33 by 10.25 Å at 90° (1.16 nm²) that is 35 Å high.", "dft": "Plane-wave PAW DFT in our DFT code, with a cutoff of 570 eV (around which the plane waves fade out), a 2×2 mesh of k-points shifted from Γ by 0.5 and 0.5 of a step, Gaussian smearing of 0.02 eV and a dipole correction. Each gas is one molecule in a box, at the same cutoff. Structures were converged on r²SCAN+rVV10's own forces, to 0.03 eV/Å unless a doubt says otherwise, by our optimiser, in which a learned potential only chooses the next point. Each energy is then a single point with a search for lower electronic states, magnetic ones included. The values in HSE06-D3(BJ), rev-vdW-DF2, RPBE and ωB97M-V are such single points on r²SCAN+rVV10's structures, and not those methods' own minima or saddles. RPBE has no dispersion term, so can put a state that dispersion binds, as it does a large adsorbed molecule, far too high.", "search": "Each changed surface was searched with the potential PET-MAD-S 1.6, learned from r²SCAN without spin, with D3(BJ) added, in 528 to 576 relaxations from random starts, short hot dynamics, ligands placed anew and hops of anions. Only forms in which every ligand is whole and bonded to the reacting atom, and no other metal atom has moved by over 1.6 Å, were counted. Those counts include a deeper search, from new starts and with more moves of anions, for the surface with 3 H on its Ti atom and 3 F fewer and the surface without its Ti atom and 4 F. The vacancy was also searched without the limit on moves, which found nothing over 0.1 eV below the given form. More starts were then made from these states' forms and their relatives' (with other ligands, or more or fewer, on this slab or a like one), and most were first relaxed and ranked with a second learned potential. Such a start led DFT to the given form of [the surface without its Ti atom and 4 F]. This record's counts and times leave out that ranking, and the starts that weren't kept. Molecules' shapes and spins were searched with the learned potential OrbMol-v2. DFT relaxed the lowest one or few of each, and its own lowest is given. A lower form may exist."}, "known_errors": ["This sort missed our check against the temperatures at which chlorosilanes and TiCl₄ begin to etch fluoride powders, which tests only an order. Over 17 cases, the energy of an atom's whole removal from one flat face in r²SCAN+rVV10 put 28 of 38 like pairs (74%) in the measured order, where the mark was 75% and chance gives 50%. Those cases rest on seven slabs, and no other ligand or sort of surface was tested.", "A search with twice the effort and another seed led DFT to a form of one of the changed surfaces over 0.1 eV lower in 11 of 46 repeated cases (by up to 1.33 eV). Those repeats were made without any deeper search. On halides, slabs with 1.5 to 2.1 times the atoms changed 12 cases' energies by 0.076 eV on average (2.1% of their mean size), and by at most 0.22. VASP, on the same structures and where it found the same total moments, changed 26 cases' energies by 0.035 eV on average (1.3% of their mean size), and by at most 0.18. A finer k-mesh changed 24 cases' energies by 0.007 eV on average (0.2% of their mean size), and by at most 0.08.", "With two or more ligands on the atom, one search alone can miss a far lower form. ", "Molecules and crystals passed our check of the changes between like cases, against measured or tabulated enthalpies, which include the vibrations that these energies lack. r²SCAN+rVV10's mean errors, with their shares of the enthalpies' mean size, were 0.17 eV (5%) for 19 sublimations of halides, 0.10 eV (9%) for 13 gaseous dimers and adducts, 0.31 eV (33%) for 9 gas reactions that each exchange two to four F for Cl (half of it from InF₃ alone) and 0.33 eV (35%) for 4 reactions that form gaseous acetylacetonates. In the first two groups its values mostly lie above the enthalpies. On r²SCAN+rVV10's structures the four shares were 4, 8, 50 and 52% in HSE06-D3(BJ); 11, 10, 39 and 46% in rev-vdW-DF2; 43, 42, 41 and 53% in RPBE; 4, 5, 35 and 24% in ωB97M-V.", "Energies are electronic ones, extrapolated to no smearing, with no zero-point, thermal or entropy terms and no spin–orbit coupling. They hold for this slab and coverage, and the slab's size wasn't varied for this case.", "These are differences between minima. No barrier was calculated, nor any decomposition of the ligands, and each gas is the one written molecule, though some would condense or form larger ones."], "values": [{"quantity": "energy for the atom to leave as its plain halide", "definition": "[the starting surface] → [the surface without its Ti atom and 4 F] + TiF₄", "eV": {"r²SCAN+rVV10": 3.5, "HSE06-D3(BJ)": 3.53, "rev-vdW-DF2": 2.78, "RPBE": 1.11, "ωB97M-V": 3.47}, "agreement": "The 4 methods with dispersion agree on the sign, and span 0.75 eV, or 21% of r²SCAN+rVV10's value. RPBE, without dispersion, has the same sign as r²SCAN+rVV10."}, {"quantity": "energy of the whole removal from this site", "definition": "[the starting surface] + 4 H₂ → [the surface without its Ti atom and 4 F] + TiH₄ + 4 HF", "eV": {"r²SCAN+rVV10": 12.86, "HSE06-D3(BJ)": 11.98, "rev-vdW-DF2": 11.95, "RPBE": 9.86, "ωB97M-V": 11.97}, "agreement": "The 4 methods with dispersion agree on the sign, and span 0.91 eV, or 7% of r²SCAN+rVV10's value. RPBE, without dispersion, has the same sign as r²SCAN+rVV10."}, {"quantity": "energy of the whole removal from this site by that reagent", "definition": "[the starting surface] + 4 SiH₄ → [the surface without its Ti atom and 4 F] + TiH₄ + 4 SiH₃F", "eV": {"r²SCAN+rVV10": 8.23, "HSE06-D3(BJ)": 7.99, "rev-vdW-DF2": 7.55, "RPBE": 5.97, "ωB97M-V": 7.56}, "agreement": "The 4 methods with dispersion agree on the sign, and span 0.68 eV, or 8% of r²SCAN+rVV10's value. RPBE, without dispersion, has the same sign as r²SCAN+rVV10."}], "notes": ["In 144 relaxations, from the site as it was prepared, the potential found no minimum for the Ti atom with 4 H on it, or for a state on the way to it. Most often a ligand broke up or bonded to another atom than a metal's. So the values that need it aren't given.", "In the search for the surface with 3 H on its Ti atom and 3 F fewer, the learned potential met a form 3.48 eV below its own lowest, in which a ligand broke up or bonded to another atom than a metal's, and which DFT didn't calculate (DFT met a form 0.14 eV lower in which a ligand broke up or bonded to another atom than a metal's). That form was passed over, so the state may be metastable.", "With 3 H, 1 H lies under the surface, and no way there was calculated. So that state's energy isn't that of binding on top.", "With 3 H, 1 of the surface's own O has changed site. That state's energy includes this, on which the methods can differ much.", "Around the vacancy, 1 of the surface's own O has changed site. That state's energy includes this, on which the methods can differ much."], "states": {"about": "All of these are r²SCAN+rVV10's, unless a key names another method. An atom's number is its place in the cell, and a bonded neighbour is any atom within about 1.3 times the sum of the covalent radii. A slab's gap and edges are those of the whole thin slab at its k-points, surface states and underside included, so they aren't the material's own. Those points omit Γ, so they can overstate even the slab's gap, and serve only to compare states. Where a molecule has no bound empty level, its LUMO is a state of its box. The dipole is the whole cell's, and is positive where its positive end is on top. Numbers differ from state to state. Positions are those of the reacting atom, its ligands and their bonded neighbours, or of the atoms around a vacancy, with the vacuum along +z.", "each": [{"state": "the starting surface", "formula": "Ti₄₈O₈₄F₂₄", "bonded_neighbours_Å": {"Ti144": "F156 1.75, F150 1.99, O138 1.93, O137 1.93, O131 1.97, O118 2.07"}, "bonds_that_tie_it_to_the_surface_Å": {"Ti144": [1.93, 1.93, 1.97, 1.99, 2.07]}, "bader_charges_e": {"Ti144": 2.42}, "gap_eV": {"r²SCAN+rVV10": 2.98, "HSE06-D3(BJ)": 4.13}, "band_edges_from_the_vacuum_eV": {"r²SCAN+rVV10": {"highest_filled": -9.61, "lowest_empty": -6.63}, "HSE06-D3(BJ)": {"highest_filled": -10.48, "lowest_empty": -6.35}}, "dipole_e_Å": -0.02, "positions_Å": "O118 7.54 7.32 17.61; O131 7.54 4.38 18.50; O137 9.43 5.88 19.04; O138 5.65 5.88 19.03; Ti144 7.54 6.17 19.33; F150 7.54 8.07 19.91; F156 7.54 5.75 21.02"}, {"state": "the surface with 3 H on its Ti atom and 3 F fewer", "formula": "Ti₄₈H₃O₈₄F₂₁", "other_starts_relaxed_by_dft_lie_higher_by_eV": [0.15, 0.15, 0.3], "bonded_neighbours_Å": {"Ti144": "H156 1.79, H154 1.89, H155 1.99, O118 1.82, O129 1.86, O131 1.98, O138 2.33"}, "bonds_that_tie_it_to_the_surface_Å": {"Ti144": [1.82, 1.86, 1.98, 2.33]}, "ligands'_bonds_to_metal_atoms_Å": ["H: H154–Ti123 1.98, H154–Ti141 1.83, H154–Ti144 1.89", "H: H155–Ti141 1.93, H155–Ti144 1.99", "H: H156–Ti141 1.78, H156–Ti144 1.79"], "rise_from_its_starting_place_Å": -0.24, "bader_charges_e": {"Ti144": 2.14, "H154": -0.42, "H155": -0.47, "H156": -0.37, "sum over the ligands": -1.26}, "gap_eV": {"r²SCAN+rVV10": 2.42, "HSE06-D3(BJ)": 3.39}, "dipole_e_Å": 0.34}, {"state": "H₂", "formula": "H₂", "bonded_neighbours_Å": {"H1": "H2 0.74"}, "bader_charges_e": {"H1": 0.0, "H2": 0.0}}, {"state": "HF", "formula": "HF", "bonded_neighbours_Å": {"H1": "F2 0.92"}, "bader_charges_e": {"H1": 0.72, "F2": -0.72}}, {"state": "the surface without its Ti atom and 4 F", "formula": "Ti₄₇O₈₄F₂₀", "other_starts_relaxed_by_dft_lie_higher_by_eV": [0.09, 0.11, 0.27], "bonded_neighbours_Å": {"F151": "Ti123 1.98, Ti141 2.00", "O138": "Ti121 1.79, Ti140 1.85", "O118": "Ti124 1.79, Ti108 1.86", "O131": "Ti123 1.77, Ti121 1.84", "Ti123": "O131 1.77, O111 1.88, O115 1.97, O130 2.08, F151 1.98, F147 1.98", "Ti124": "O114 1.78, O118 1.79, O129 1.93, O127 1.93, O135 2.14", "Ti140": "O120 1.80, O137 1.84, O138 1.85, O134 1.94, O128 2.07", "Ti141": "F148 1.76, F151 2.00, F144 2.04, O134 1.86, O130 1.89, O117 2.06"}, "gap_eV": {"r²SCAN+rVV10": 2.94, "HSE06-D3(BJ)": 4.1}, "dipole_e_Å": 0.5, "positions_Å": "O118 18.85 7.41 17.59; Ti123 9.31 3.95 18.30; Ti124 18.87 9.12 18.12; O131 7.54 3.99 18.49; O138 16.89 5.73 19.19; Ti140 15.12 6.24 19.05; Ti141 11.41 6.06 19.31; F151 9.44 5.80 19.01"}, {"state": "TiH₄", "formula": "TiH₄", "bonded_neighbours_Å": {"Ti1": "H4 1.70, H3 1.70, H2 1.70, H5 1.70"}, "bader_charges_e": {"Ti1": 1.87, "H2": -0.47, "H3": -0.47, "H4": -0.47, "H5": -0.47}, "homo_lumo_gap_eV": {"r²SCAN+rVV10": 3.75, "HSE06-D3(BJ)": 5.17}, "positions_Å": "Ti1 7.98 8.21 8.15; H2 8.08 9.35 6.89; H3 7.86 6.65 7.50; H4 9.37 8.32 9.12; H5 6.60 8.54 9.10"}, {"state": "TiF₄", "formula": "TiF₄", "bonded_neighbours_Å": {"Ti1": "F4 1.75, F5 1.75, F3 1.75, F2 1.75"}, "bader_charges_e": {"Ti1": 2.42, "F5": -0.61}}, {"state": "SiH₄", "formula": "SiH₄", "bonded_neighbours_Å": {"Si1": "H2 1.48, H4 1.48, H3 1.48, H5 1.48"}, "bader_charges_e": {"Si1": 2.77, "H5": -0.69}}, {"state": "SiH₃F", "formula": "SiH₃F", "bonded_neighbours_Å": {"Si1": "H3 1.48, H2 1.48, H4 1.48, F5 1.60"}, "bader_charges_e": {"Si1": 2.96, "H4": -0.7, "F5": -0.87}}]}, "run_times": ["r²SCAN+rVV10 relaxation in our DFT code, with the learned potential PET-MAD choosing the steps, 14 runs (151 to 156 atoms): 128 to 1,057 s each on 16 vCPUs (AMD EPYC, AMD EPYC 9755, Intel Xeon).", "r²SCAN+rVV10 single point in our DFT code, with a search for lower electronic states, 14 runs (151 to 156 atoms): 358 to 1,668 s each on 16 vCPUs (AMD EPYC, AMD EPYC 9755, Intel Xeon).", "search for low forms with the learned potential PET-MAD and D3(BJ), 10 runs (151 to 156 atoms): 1,171 to 4,584 s each on 16 vCPUs (AMD EPYC, Intel Xeon).", "search for low forms with the learned potential PET-MAD and D3(BJ) (156 atoms): 3,564 s on 32 vCPUs (AMD EPYC).", "rev-vdW-DF2 single point in our DFT code, with a search for lower electronic states, 4 runs (151 to 156 atoms): 239 to 424 s each on 16 vCPUs (AMD EPYC, AMD EPYC 9755, Intel Xeon).", "RPBE single point in our DFT code, with a search for lower electronic states, 4 runs (151 to 156 atoms): 280 to 353 s each on 16 vCPUs (AMD EPYC, AMD EPYC 9755, Intel Xeon 6975P-C).", "HSE06-D3(BJ) single point in our DFT code, with a search for lower electronic states (156 atoms): 48 s on one H200.", "ωB97M-V single point in our DFT code, with a search for lower electronic states (156 atoms): 125 s on one H200.", "r²SCAN+rVV10 relaxation in our DFT code, with the learned potential PET-MAD choosing the steps (156 atoms): 789 s on 32 vCPUs (Intel Xeon 6975P-C).", "r²SCAN+rVV10 single point in our DFT code, with a search for lower electronic states (156 atoms): 485 s on 32 vCPUs (Intel Xeon 6975P-C).", "HSE06-D3(BJ) single point in our DFT code, with a search for lower electronic states, 3 runs (151 to 156 atoms): 49 to 55 s each on one H100.", "ωB97M-V single point in our DFT code, with a search for lower electronic states, 3 runs (151 to 156 atoms): 136 to 159 s each on one H100.", "search for a molecule's low forms with the learned potential OrbMol-v2, 6 runs (2 to 5 atoms): 8 to 16 s each on 8 vCPUs (AMD EPYC, Intel Xeon).", "r²SCAN+rVV10 relaxation of a molecule in our DFT code, with the learned potential OrbMol-v2 choosing the steps, 6 runs (2 to 5 atoms): 10 to 37 s each on 16 vCPUs (AMD EPYC).", "r²SCAN+rVV10 single point of a molecule in our DFT code, with a search for lower electronic states, 6 runs (2 to 5 atoms): 32 to 86 s each on 8 vCPUs (AMD EPYC).", "rev-vdW-DF2 single point of a molecule in our DFT code, with a search for lower electronic states, 6 runs (2 to 5 atoms): 16 to 39 s each on 8 vCPUs (AMD EPYC).", "RPBE single point of a molecule in our DFT code, with a search for lower electronic states, 6 runs (2 to 5 atoms): 8 to 19 s each on 8 vCPUs (AMD EPYC).", "HSE06-D3(BJ) single point of a molecule in our DFT code, with a search for lower electronic states, 5 runs (2 to 5 atoms): 19 to 42 s each on 8 vCPUs (AMD EPYC).", "ωB97M-V single point of a molecule in our DFT code, with a search for lower electronic states, 4 runs (2 to 5 atoms): 66 to 215 s each on 8 vCPUs (AMD EPYC).", "a run of our DFT code that needed more memory (5 atoms): 55 s on 8 vCPUs (AMD EPYC).", "ωB97M-V single point of a molecule in our DFT code, with a search for lower electronic states (5 atoms): 17 s on one H100.", "HSE06-D3(BJ) single point of a molecule in our DFT code, with a search for lower electronic states (5 atoms): 11 s on one H200.", "ωB97M-V single point of a molecule in our DFT code, with a search for lower electronic states (5 atoms): 10 s on one H200."]}